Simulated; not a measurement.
{"formula": "Ti5Si3", "space_group": "I4/mcm", "property": "surface energy and work function", "of": {"face": "(0 0 1)", "terminations": ["Si, with 2 Ti at 1.14 Å beneath it as cut", "2 Ti, with TiSi2 at 1.73 Å beneath it as cut"]}, "method": {"name": "r²SCAN on a slab", "program": "dft", "known_error": "In our r²SCAN tests on four faces of Fe and Ni, work functions were 0.25 to 1.0 eV too low, and Fe's mean surface energy matched measurement; other magnets' are untested."}, "notes": ["The slab was started in the crystal's magnetic order, and no other was tried at the face.", "The surface stress is rough: in our test on one face of a metal, it went from 0.8 to 1.9 N/m with the mesh and the thickness.", "The moments are sizes, for each element's outermost atoms, however deep those lie. Each is within a sphere whose radius is about 0.4 of its atom's shortest bond, so a change in that bond at the face changes the value by that alone.", "The cut breaks 28.0 Ti–Ti (2.76 to 3.16 Å) and 23.3 Ti–Si (2.69 to 2.87 Å) bonds per nm², for the two new faces together.", "The slab's two sides differ, so its energy and stress are their means, and any pair of numbers is in the order of the terminations.", "The slab is bare and stoichiometric. A learned potential (PET-OMat) chose its cut and starting positions, from which r²SCAN relaxed it, with its middle held. A reconstruction may have been missed, and no other thickness was tried."], "caution": "The crystal's structure or ground state is in some doubt; see the notes after the results.", "values": {"mean_surface_energy_J_per_m2": 2.16, "work_function_eV": [5.05, 3.55], "mean_tensile_surface_stress_averaged_over_directions_N_per_m": 1.1, "outer_atoms_move_out_from_slab_middle_A": [{"Si": -0.22}, {"Ti": -0.07}], "moment_within_spheres_of_topmost_atoms_μB": [{"Ti": 0.23}, {"Ti": {"least": 0.62, "greatest": 0.96}}], "their_moment_within_spheres_in_the_crystal_μB": [{"Ti": 0.43}, {"Ti": 0.43}]}, "measured": ["Measured on Ti5Si3 (P63/mcm): work function 3.71 eV."], "structure": {"cell": {"a": 6.545, "c": 11.481}, "sites": [["Ti", "4c", 0, 0, 0], ["Ti", "16l", 0.1666, 0.6666, 0.1505], ["Si", "4a", 0, 0, 0.25], ["Si", "8h", 0.3706, 0.8706, 0]], "relaxed_in": "r²SCAN", "starting_structure": "a calculated one from the Alexandria database", "slab": {"atoms": 32, "thickness_A": 11.5, "surface_cell": {"a": 6.55, "b": 6.55, "gamma": 90.0}}}, "ground_state": {"method": "r²SCAN", "program": "dft", "energy_above_hull_meV_per_atom": 47, "magnetic_order": "antiferromagnetic"}, "notes_on_the_results": {"notes": ["Another cut of this face gives 2.13 J/m².", "The remaining notes are on the crystal's structure and ground state.", "The crystal lies 47 meV per atom above another structure of this formula, a measured one (COD 1541130) in space group P6_3/mcm.", "DFT often gives a metal weak moments that the real one lacks, so this one's may not be real."]}, "run_times": {"this_property": ["The learned potential PET-OMat, first guess at the structure, which DFT may not use (32 atoms): 10 s on 4 vCPUs (AMD EPYC).", "The learned potential PET-OMat, screening and relaxations of candidate slabs, 5 runs: from 35 s (at most 96 atoms, 1 face) to 2.3 min (at most 96 atoms, 7 faces) on 16 vCPUs, summing to 6.7 min.", "r²SCAN relaxation in a fixed cell, 6 runs (spin-polarised, cell with vacuum): from 2.0 min (32 atoms, 36 k-points, 4 steps) to 12 min (96 atoms, 16 k-points, 7 steps) on 16 vCPUs (AMD EPYC), summing to 38 min.", "r²SCAN single point, 9 runs (spin-polarised): from 51 s (32 atoms, 486 k-points) to 11 min (64 atoms, 45 k-points, cell with vacuum) on 16 vCPUs (AMD EPYC), summing to 42 min.", "r²SCAN relaxation in a fixed cell, with its SCF unconverged (64 atoms, 18 k-points, spin-polarised, cell with vacuum, 2 steps): 61 min on 16 vCPUs (AMD EPYC).", "r²SCAN relaxation in a fixed cell, unfinished (64 atoms, 18 k-points, spin-polarised, cell with vacuum): 6.3 h on 32 vCPUs (AMD EPYC).", "Together these used 240 vCPU-hours.", "These runs were for 7 cuts of its faces together."]}}